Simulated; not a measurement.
{"formula": "Sr3Au8Al3", "space_group": "C2/m", "property": "plasma frequency and Fermi velocity", "method": {"name": "r²SCAN", "program": "The DFT code and BoltzTraP2 26.3.1", "known_error": "In our tests on 28 metals, its plasma frequencies missed the measured ones by 13% in the median and were mostly too high, most of all in the magnets Fe and FeSn, at 1.7 and 2.6 times the measured."}, "notes": ["BoltzTraP2 interpolated the bands from 1564 irreducible k-points. The sums over the Fermi surface are at 300 K, without spin–orbit coupling. The plasma frequency is Drude's, unscreened. All electrons are taken to have one mean free path λ, which isn't calculated. Correlations that make electrons heavier are left out."], "values": {"plasma_frequency_eV": 3.89, "rms_fermi_velocity_1e5_m_per_s": 5.66, "resistivity_times_mean_free_path_1e-16_ohm_m2": 20.3, "lowest_plasma_frequency_eV": 3.18, "highest_plasma_frequency_eV": 4.72, "resistivity_times_mean_free_path_along_best_axis_1e-16_ohm_m2": 14.2, "resistivity_times_mean_free_path_along_worst_axis_1e-16_ohm_m2": 28.4}, "structure": {"cell": {"a": 16.812, "b": 4.521, "c": 9.228, "beta": 120.06}, "sites": [["Sr", "2a", 0, 0, 0], ["Sr", "4i", 0.2946, 0, 0.3483], ["Au", "4i", 0.1068, 0, 0.3807], ["Au", "4i", 0.1402, 0, 0.8376], ["Au", "4i", 0.359, 0, 0.7664], ["Au", "4i", 0.4799, 0, 0.3128], ["Al", "2c", 0, 0, 0.5], ["Al", "4i", 0.3193, 0, 0.9988]], "relaxed_in": "r²SCAN", "starting_structure": "a calculated one from the Alexandria database"}, "ground_state": {"method": "r²SCAN", "program": "dft", "energy_above_hull_meV_per_atom": 33, "magnetic_order": "none"}, "notes_on_the_results": {"notes": ["The plasma frequency is 4.72 eV along b, 3.61 at 9° from the normal to the ab plane and 3.18 at 9° from a, with a root mean square of 3.89. On their own k-mesh, these sums have 0.39 states per eV and atom at the Fermi level.", "The resistivity times λ is 14.2 × 10⁻¹⁶ Ω m² along b, 23.7 at 12° from c and 28.4 at 12° from the normal to the bc plane, with a harmonic mean of 20.3."]}, "run_times": {"this_property": ["r²SCAN single point with band energies, 8 runs (14 atoms, 144 k-points): from 13 s (bands at 72 k-points) to 43 s (bands at 320 k-points) on 16 vCPUs, summing to 4.6 min.", "BoltzTraP2, band interpolation and Boltzmann transport, 4 runs (14 atoms, 7 bands): from 3 s (72 irreducible k-points) to 12 s (1,564 irreducible k-points) on 4 vCPUs (Intel Xeon), summing to 25 s.", "Together these used 75 vCPU-minutes."]}}